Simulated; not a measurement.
{"formula": "Y5Ge2O12", "space_group": "C2/m", "property": "band gap", "method": {"name": "HSE06, without phonons or spin–orbit coupling", "program": "dft"}, "notes": ["HSE06 exaggerates a metal's splitting of the spins, and can make a half-metal of one that really has no such gap, or no moments.", "The calculation keeps the crystal's symmetry, so it could miss a gap that needs orbitals or charges to order, or atoms to pair.", "The remaining notes are on the crystal's structure and ground state.", "Without a U, r²SCAN can turn an insulating oxide or halide with moments into a metal.", "r²SCAN can give a metal moments that are too large, or that the real one lacks, and can choose the wrong order."], "caution": "Some of these results are doubtful; see the notes after them.", "structure": {"cell": {"a": 12.229, "b": 5.727, "c": 7.209, "beta": 107.14}, "sites": [["Y", "2a", 0, 0, 0], ["Y", "4i", 0.3059, 0, 0.1428], ["Y", "4i", 0.3061, 0, 0.6637], ["Ge", "4h", 0, 0.2453, 0.5], ["O", "4i", 0, 0, 0.6775], ["O", "4i", 0.4995, 0, 0.6786], ["O", "8j", 0.1531, 0.2495, 0.0757], ["O", "8j", 0.1591, 0.2594, 0.5801]], "relaxed_in": "r²SCAN", "starting_structure": "a calculated one from the Alexandria database"}, "values": {"band_gap_eV": 0.0, "gap_of_one_spin_eV": 5.86, "sizes_of_the_largest_moments_within_atomic_spheres_μB": {"O": 0.18}}, "ground_state": {"method": "r²SCAN", "program": "dft", "energy_above_hull_meV_per_atom": 36, "band_gap_eV": 0.0, "magnetic_order": "ferromagnetic", "kind_of_order_is_decided_in_this_method": false}, "notes_on_the_results": {"notes": ["The bands touch, cross or nearly do, so any gap is under 0.05 eV.", "The band edges aren't followed once the gap has closed, so how far the bands overlap or have crossed is unknown.", "It is a half-metal in HSE06: the majority spin has a gap of 5.86 eV, with the Fermi level about 0.4 eV above the gap's lower edge.", "In r²SCAN it is a half-metal too."], "on_the_method": {"known_error": "In our tests HSE06 and r²SCAN disagreed on which magnets are half-metals, as on Co₂MnSi and Co₂FeSi, and we have no test of one spin's gap against measurement."}}, "run_times": {"this_property": ["HSE06 single point with band energies (19 atoms, 75 k-points, bands at 9 k-points, spin-polarised): 7.2 min on 16 vCPUs (AMD EPYC)."]}}